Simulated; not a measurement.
{"formula": "Sr4Ti5Si4O22", "space_group": "C2/m", "property": "large polarons", "method": {"name": "r²SCAN, by Fröhlich's model and Feynman's solution of it, from the band masses, the Born charges and the vibrations at Γ", "program": "dft", "known_error": "In our tests on six simple semiconductors and halides, the electrons' coupling lay within 20% of the value that follows from measurements in five (listed by Devreese, arXiv:cond-mat/0004497) and was half of it in CuCl (whose measured phonon we took from memory), and holes, edges of d or f bands and compounds of Pb, Bi or Po weren't tested."}, "notes": ["Masses are in electron masses, at the polar phonons' energy from each band edge, and α is the Fröhlich coupling. The model leaves out short-range forces, which can trap a carrier whatever its α.", "Here k is in the reciprocal vectors of the cell that is given.", "The remaining notes are on the crystal's structure and ground state.", "The gap in r²SCAN is typically 20 to 30% too narrow, by our tests."], "values": {"electron_frohlich_coupling": null, "electron_polaron_binding_meV": null, "electron_polaron_mass_m_e": null, "hole_frohlich_coupling": 8.37, "hole_polaron_binding_meV": null, "hole_polaron_mass_m_e": null, "mean_longitudinal_polar_phonon_meV": 77}, "structure": {"cell": {"a": 13.962, "b": 5.631, "c": 11.887, "beta": 114.35}, "sites": [["Sr", "4i", 0.265, 0, 0.233], ["Sr", "4i", 0.4538, 0, 0.7604], ["Ti", "2a", 0, 0, 0], ["Ti", "4h", 0, 0.2574, 0.5], ["Ti", "4i", 0.2265, 0, 0.4995], ["Si", "4i", 0.0943, 0, 0.7701], ["Si", "4i", 0.3427, 0, 0.9534], ["O", "4i", 0.0302, 0, 0.8563], ["O", "4i", 0.0951, 0, 0.5004], ["O", "4i", 0.2215, 0, 0.8449], ["O", "4i", 0.3534, 0, 0.0905], ["O", "4i", 0.4075, 0, 0.5006], ["O", "8j", 0.0635, 0.2348, 0.6819], ["O", "8j", 0.1055, 0.2604, 0.0814], ["O", "8j", 0.2083, 0.2499, 0.3819]], "relaxed_in": "r²SCAN", "starting_structure": "a measured one from the Crystallography Open Database"}, "ground_state": {"method": "r²SCAN", "program": "dft", "energy_above_hull_meV_per_atom": 0, "magnetic_order": "none"}, "notes_on_the_results": {"notes": ["ε∞ is 3.99 and ε₀ is 20.7, and 1/ε∞ − 1/ε₀, as a mean over directions, is 0.198. The longitudinal polar modes that screen most lie between 43 and 132 meV. One mean stands for them only roughly.", "Electrons, at the zone-boundary point k = (0, 0, 0.5): by our interpolation, one of their bands is flat, or curves the other way, in some direction, so no mass is given, and the model isn't applied.", "Holes, at the zone-boundary point k = (0, 0, 0.5): the conductivity mass is 7.4, and α uses ⟨√m⟩² = 9.5. Summed over the polar modes, α is 8.37, and with a mean phonon of 76 meV the length √(ħ/2mω) is 2.3 Å. The polaron is bound by 787 meV, and its mass is 790. With the band's anisotropy, the coupling adds to the polaron's mass, to first order, as α = 13.09 would in a round band. By direction and band, the masses run from about 2.5 to 170 or more, so one mass stands for them only roughly. The polaron's binding and mass count as no value, since so strongly coupled a carrier may well trap itself and hop, which a large polaron's model doesn't describe. Many carriers would lie further from the edge than the band was followed, so the conductivity mass and the polaron's mass are rough. Another valley at the zone-boundary point k = (0.5, 0.5, 0), 0.13 eV further from the gap, is left out.", "Each band within 0.12 eV of an edge is calculated out to 0.4 Å⁻¹ from it, and interpolated smoothly between the calculated directions. The conductivity mass is from the carriers' mean squared speed in those bands, by Boltzmann's weights. Their kT is set to two fifths of the phonons' energy, so that a parabolic band's current would be carried at that energy.", "For the coupling and the range of masses, a band is taken as a parabola in each direction, which understates α and the polaron's mass where it flattens further out. Where it doesn't reach the phonons' energy, the parabola is fitted where it comes nearest to that, and is rough. In the coupling, a split-off band counts by its Boltzmann factor at 300 K, or is left out if it's over 0.04 eV away and flat in some direction. A polaron's mass is the conductivity mass times the factor that Feynman's whole solution gives for the ellipsoid that best fits its band."]}, "run_times": {"this_property": ["r²SCAN DFPT Γ-point phonons, permittivity and Born charges with their ground state (35 atoms, 50 k-points, further k-points of its own for the field's response): 3.1 min on 16 vCPUs (AMD EPYC).", "r²SCAN single point with band energies, 5 runs (35 atoms, 24 k-points): from 11 s (bands at 17 k-points) to 68 s (bands at 169 k-points) on 16 vCPUs, summing to 2.2 min.", "Together these used 84 vCPU-minutes."]}}